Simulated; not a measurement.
{"formula": "Y2ZrAu6", "space_group": "C2/m", "property": "relaxed structure and formation energy", "method": {"name": "r²SCAN", "program": "our DFT code", "known_error": "On alloys and other crystals with few anions or none in our tests, it missed measured formation enthalpies by 0.05 eV per atom and volumes by 1.5% on average. Its competing phases and elements may have used any of our builds. Put on one zero, their energies agreed within 0.13 meV per atom in nine of ten, but about one magnetic run in fifty ended in another state."}, "notes": ["A learned potential took the relaxation's first steps, and DFT finished it. No distortion of lower symmetry was looked for, except any that an order of spins or orbitals brings, so the crystal may be unstable against one.", "The values with spin–orbit coupling rest on a further run, with no atom moved. All the others leave it out. In our tests on six compounds, our DFT code and VASP differed by 0.01 eV per atom on average in the coupling's effect on the formation energy.", "The hull is built from a list of measured and predicted phases of these elements, in the same method. Most of those were relaxed by a learned potential and then loosely by DFT, which in a few left the potential's cell as it was.", "In our tests the cohesive energies of 22 transition metals missed by 0.4 eV per atom on average, and a compound carries its elements' errors in proportion.", "The states at the Fermi level are averaged over about 0.1 eV.", "A label such as Au1 counts that element's sites, in the structure's order.", "The formation energy is relative to hcp Y (ferromagnetic in r²SCAN, unlike the real metal; the moments lower that metal by about 40 meV per Y atom), ω-Zr (lower in r²SCAN than its usual form) and fcc Au.", "Our list of phases has no other structure of this formula, so none was compared."], "values": {"formation_energy_eV_per_atom": -0.736, "energy_above_hull_meV_per_atom": 89, "cohesive_energy_eV_per_atom": 4.57, "band_gap_eV": 0.0, "states_at_fermi_level_per_eV_per_atom": 0.38, "unenhanced_sommerfeld_coefficient_mJ_per_K2_per_mol_of_atoms": 0.89, "density_g_per_cm3": 13.09, "volume_Å3_per_atom": 20.45, "magnetic_order": "none", "formation_energy_with_spin_orbit_eV_per_atom": -0.752, "band_gap_with_spin_orbit_eV": 0.0, "states_at_fermi_level_with_spin_orbit_per_eV_per_atom": 0.38, "dimensions_of_bonding": 3, "is_polar": false, "nearest_neighbours_Å": {"Au–Au": 2.92, "Y–Au": 2.95, "Zr–Au": 2.95}, "neighbours": {"Y": "10 Au at 2.95 to 3.17 Å and 2 Zr at 3.71 Å", "Zr": "10 Au at 2.95 to 2.98 Å and 4 Y at 3.71 Å", "Au1": "5 Au (2 at 2.94, 2 at 2.99 and 1 at 3.02 Å), 3 Zr (1 at 2.95, 1 at 2.97 and 1 at 2.98 Å) and 2 Y at 3.05 Å", "Au2": "5 Au at 2.92 to 3.26 Å, 4 Y at 2.95 to 3.17 Å and 1 Zr at 2.96 Å"}, "shortest_distances_of_other_pairs_Å": {"Y–Y": 3.73}, "lowest_mixture_of_other_formulas": [{"formula": "YAu2", "space_group": "I4/mmm", "share_of_atoms": 0.667, "formation_energy_eV_per_atom": -0.919, "structure_is_from": "the Materials Project"}, {"formula": "ZrAu2", "space_group": "I4/mmm", "share_of_atoms": 0.333, "formation_energy_eV_per_atom": -0.637, "structure_is_from": "the Materials Project"}], "energy_above_that_mixture_meV_per_atom": 89}, "structure": {"cell": {"a": 5.152, "b": 16.105, "c": 5.129, "beta": 120.1}, "sites": [["Y", "4g", 0, 0.3337, 0], ["Zr", "2c", 0, 0, 0.5], ["Au", "4i", 0.3387, 0, 0.1689], ["Au", "8j", 0.1622, 0.1597, 0.3342]], "relaxed_in": "r²SCAN", "before_relaxation": {"source": "a calculated one from the Alexandria database", "space_group": "C2/m", "cell": {"a": 5.196, "b": 16.142, "c": 5.181, "beta": 120.01}, "sites": [["Y", "4g", 0, 0.334, 0], ["Zr", "2c", 0, 0, 0.5], ["Au", "4i", 0.3384, 0, 0.1689], ["Au", "8j", 0.1626, 0.1607, 0.3349]]}}, "notes_on_the_results": {"notes": ["No lower state came from starting with parallel or opposed spins."]}, "run_times": {"relaxation_and_ground_state": ["The learned potential PET-MAD, first guess at the structure, which DFT may not use (9 atoms): 10 s on 4 vCPUs (AMD EPYC).", "Our DFT code, r²SCAN single point, 2 runs (9 atoms): 16 s (60 k-points, spin-polarised) and 29 s (192 k-points, light settings) on 4 vCPUs.", "Our DFT code, r²SCAN single point, 8 runs: from 7 s (9 atoms, 192 k-points, spin-polarised, light settings) to 30 s (18 atoms, 96 k-points, spin-polarised, light settings) on 16 vCPUs, summing to 2.4 min.", "Our DFT code, r²SCAN relaxation (9 atoms, 224 k-points, 5 steps): 11 s on 16 vCPUs (AMD EPYC).", "Our DFT code, r²SCAN single point with band energies (9 atoms, 256 k-points, bands at 320 k-points): 16 s on 16 vCPUs (AMD EPYC).", "Our DFT code, r²SCAN single point with density of states (9 atoms, 96 k-points, 768-point k-mesh for the density of states): 14 s on 16 vCPUs (AMD EPYC).", "Our DFT code, r²SCAN+SOC single point with density of states (9 atoms, 96 k-points, 768-point k-mesh for the density of states): 27 s on 16 vCPUs (AMD EPYC).", "Together these used 60 vCPU-minutes."]}}